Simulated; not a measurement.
{"formula": "HfTi2Ni3PdAs4", "space_group": "Pm", "property": "band gap", "method": {"name": "HSE06, without phonons or spin–orbit coupling, but for the values that name the coupling", "program": "dft", "known_error": "In our tests HSE06 closed several narrow gaps, of up to 0.3 eV, and an optical one of 0.75 eV. A zero can also be false where the real crystal has a lower symmetry."}, "values": {"band_gap_eV": 0.0, "band_gap_with_spin_orbit_eV": 0.0}, "structure": {"cell": {"a": 6.222, "b": 3.739, "c": 7.304, "beta": 90.93}, "sites": [["Hf", "1a", 0, 0, 0], ["Ti", "1b", 0.0705, 0.5, 0.3685], ["Ti", "1b", 0.5667, 0.5, 0.4953], ["Ni", "1a", 0.3992, 0, 0.2407], ["Ni", "1a", 0.8906, 0, 0.6249], ["Ni", "1b", 0.6876, 0.5, 0.1239], ["Pd", "1b", 0.1672, 0.5, 0.7464], ["As", "1a", 0.2903, 0, 0.5475], ["As", "1a", 0.7772, 0, 0.3154], ["As", "1b", 0.3087, 0.5, 0.0705], ["As", "1b", 0.7507, 0.5, 0.8025]], "relaxed_in": "r²SCAN", "starting_structure": "a calculated one from the Open Quantum Materials Database"}, "ground_state": {"method": "r²SCAN", "program": "dft", "energy_above_hull_meV_per_atom": 15, "band_gap_eV": 0.0, "band_gap_with_spin_orbit_eV": 0.0, "magnetic_order": "none"}, "notes_on_the_results": {"notes": ["The valence and conduction bands overlap, by at least 0.38 eV.", "When HSE06 is made self-consistent with spin–orbit coupling, any gap is still under 0.05 eV."]}, "run_times": {"this_property": ["HSE06 single point with band energies (11 atoms, 105 k-points, bands at 16 k-points): 61 s on 16 vCPUs (AMD EPYC).", "HSE06+SOC single point with band energies (11 atoms, 105 k-points, bands at 3 k-points): 4.6 min on 32 vCPUs (AMD EPYC).", "Together these used 2.7 vCPU-hours."]}}